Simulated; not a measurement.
{"formula": "Mo3P", "space_group": "I-42m", "property": "electric field gradients and quadrupole couplings", "method": {"name": "r²SCAN", "program": "dft", "known_error": "In our tests on 74 crystals, 83 quadrupole couplings of various elements lay typically 10% from the measured ones, and within 25% four times in five, though small ones can be far off."}, "notes": ["The gradients are for atoms at rest. Vzz is the tensor's principal value of largest size. A coupling is the size of eQVzz/h, for the isotope's tabulated quadrupole moment Q (Stone, IAEA, INDC(NDS)-0833, 2021). A site's number counts its element's sites in the structure's order."], "caution": "Some of these results are doubtful; see the notes after them.", "structure": {"cell": {"a": 9.799, "c": 4.817}, "sites": [["Mo", "8f", 0.355, 0, 0], ["Mo", "8i", 0.0923, 0.0923, 0.2334], ["Mo", "8i", 0.2011, 0.2011, 0.7332], ["P", "8g", 0.2916, 0, 0.5]], "relaxed_in": "r²SCAN", "starting_structure": "a measured one from the Crystallography Open Database"}, "values": {"sites": {"Mo1": {"Vzz_1e21_V_per_m2": -6.71, "asymmetry": 0.77, "Vzz_axis": "at right angles to c", "isotope": "95Mo", "quadrupole_coupling_size_MHz": 3.57, "highest_NQR_line_MHz": 0.981}, "Mo2": {"Vzz_1e21_V_per_m2": -4.7, "asymmetry": 0.44, "Vzz_axis": "at 54° to its shortest bond (to P)", "isotope": "95Mo", "quadrupole_coupling_size_MHz": 2.5, "highest_NQR_line_MHz": 0.725}, "Mo3": {"Vzz_1e21_V_per_m2": -7.55, "asymmetry": 0.57, "Vzz_axis": "at 64° to its shortest bond (to P)", "isotope": "95Mo", "quadrupole_coupling_size_MHz": 4.02, "highest_NQR_line_MHz": 1.14}, "P": {"Vzz_1e21_V_per_m2": 2.54, "asymmetry": 0.37}}}, "ground_state": {"method": "r²SCAN", "program": "dft", "energy_above_hull_meV_per_atom": 0, "magnetic_order": "none"}, "notes_on_the_results": {"notes": ["By Löwdin's projections, Mo1's d orbitals hold 5.46 electrons, and dxy + dx²−y² − (dxz + dyz)/2 − dz² is −0.02, with z along the axis of Vzz; Mo2's d orbitals hold 5.29 electrons, and dxy + dx²−y² − (dxz + dyz)/2 − dz² is −0.06, with z along the axis of Vzz; Mo3's d orbitals hold 5.33 electrons, and dxy + dx²−y² − (dxz + dyz)/2 − dz² is −0.11, with z along the axis of Vzz. These counts move charge from anions to cations, so they compare only between sites with like neighbours, and to about 0.03 electron. A positive imbalance makes Vzz more positive, but uneven p orbitals, which aren't counted, often outweigh it.", "At P, a coarser mesh of k-points may change the gradient by up to a quarter, or by 0.04 × 10²¹ V/m² where it is small."]}, "run_times": {"this_property": ["r²SCAN single point with electric field gradients (16 atoms, 1,029 k-points): 36 s on 16 vCPUs (AMD EPYC).", "r²SCAN single point with electric field gradients (16 atoms, 360 k-points): 51 s on 4 vCPUs (AMD EPYC).", "r²SCAN single point (16 atoms, 360 k-points): 77 s on 4 vCPUs (Intel Xeon).", "Together these used 18 vCPU-minutes."]}}